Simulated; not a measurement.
{"property": "binding energies and charge levels of a defect pair", "host": "wurtzite ZnO", "formula": "ZnO", "space_group": "P6_3mc", "defect": "Ag on a site of Zn next to Cl on a site of O", "symbol": "Ag_Zn–Cl_O", "method": "The defects' values and the gaps are calculated by DFT, and not measured. The main ones are the hybrid HSE06's, with PBE0's and r²SCAN's beside them where those were obtained. The program is the DFT code, a plane-wave PAW code, at 420 eV, with one mean-value k-point in each supercell. In every functional the cell is held at r²SCAN's lattice, and the host's sites and the distances between them are r²SCAN's. At each charge r²SCAN relaxed many starts in the small cell (sites, bonds made or broken, spins and random moves), and the best of those in the main cell. HSE06 then relaxed the best few at the charges that might be stable, with further starts where a carrier might settle on one atom. PBE0, whose gap is wider, relaxed HSE06's lowest states again. Charged cells have Kumagai and Oba's correction (Phys. Rev. B 89, 195205), by our own code, with the static permittivity. Band edges are the perfect crystal's in the same functional, a hybrid's from a coarse mesh plus r²SCAN's change to a fine one, and they aren't shifted to the measured gap. As a check of the size, r²SCAN's lowest structures were relaxed again in the large cell. There is no spin–orbit coupling, dispersion term or vibrational energy. Each run's spin is collinear and fixed. Open shells with no net spin were tried only on dangling bonds in a covalent crystal, or where some moments had turned over by themselves. Holes on separate anions were mostly tried only with parallel spins, so their net spin is undecided.", "known_error": "Against 60 measured levels of pairs, most of them in Si and none a deep one in an oxide, this method's HSE06 missed by 0.09 eV on average and by at most 0.42, so close levels or spins may be in the wrong order, and 14 of the 60 came out metastable or at or beyond a band's edge. Against 18 measured binding energies HSE06 missed by 0.21 eV on average and by at most 0.74, nearly always binding too strongly. Other functionals' values weren't checked against measurements. Levels in wide-gap oxides and nitrides are probably less sure, since they move with the share of exact exchange. The large cell moved about 95% of r²SCAN's levels and bindings by 0.09 eV or less, though it tends to move a layered host's further. Searching 61 defects again, with three times the random moves, found a lower state in HSE06 for 5 of them, by 0.2 to 0.5 eV, and at 7 of 183 stable charges.", "definitions": "The two parts are nearest neighbours of their kinds of site, and an interstitial lies beside its partner or on an atom beside it. A binding energy is the separate parts' energy less the pair's, so it's positive where they attract. At a fixed charge the parts share it in the cheapest way that their counted states allow, which may leave a hole (h⁺) or an electron (e⁻) to the crystal. At a given Fermi level each has its own stable charge, and electrons come and go at that level. A neutral defect is the lowest of its neutral state and its charged ones with their carriers given to the crystal, at the band's edge or self-trapped. Each charge has the lowest sites, shape and spin that were found for it, so a level may join states on unlike sites. Levels are thermodynamic. Stable charges, structures and unlabelled values are HSE06's. A level at or just beyond an edge is of a localised state, and may lie inside the real gap, above all where HSE06's is too narrow. Another functional's values are for the same charges, from its own valence band, and may lie outside its own gap. They're left out where no such state was obtained in it, or its lowest isn't counted. A state isn't counted if a carrier has over 30% of its weight spread on the far half of the atoms, so shallow, hydrogen-like levels are missing, and such a donor or acceptor shows as charged across the gap. Nor is one in which the host breaks down at an extreme charge, by joining its anions with more holes than the parts bring or by further atoms leaving their sites, though most that have a milder charge's shape do count, as do most pairs with v_O at +2. Such states weren't searched in full. A state's energy is its cell's less the perfect cell's, with its electrons exchanged at the valence band's top and no reservoir for its atoms. Its nearest atoms are in Å from its middle. An atom's moment is the spin in its share of the cell, which can be a neighbour's dangling bond's. A small v is a vacancy.", "notes_with_values_in_HSE06_unless_they_name_another_method": [], "band_gap_eV": {"HSE06": 2.53, "PBE0": 3.21, "r2SCAN": 1.24}, "binding_energies": {"at_fixed_charge": [{"reaction": "Ag_Zn(0) + Cl_O(+1) → Ag_Zn–Cl_O(+1)", "binding_eV": {"HSE06": 0.42, "PBE0": 0.41, "r2SCAN": 0.42, "r2SCAN_in_the_large_cell": 0.41}}, {"reaction": "Ag_Zn(-1) + Cl_O(+1) → Ag_Zn–Cl_O(0)", "binding_eV": {"HSE06": 0.81, "PBE0": 0.81, "r2SCAN": 0.79, "r2SCAN_in_the_large_cell": 0.81}}], "by_fermi_level_in_HSE06": [{"fermi_level": "the valence band's top", "reaction": "Ag_Zn(+1) + Cl_O(+1) + e⁻ → Ag_Zn–Cl_O(+1)", "binding_eV": {"HSE06": 0.14}}, {"fermi_level": "mid-gap", "reaction": "Ag_Zn(-1) + Cl_O(+1) → Ag_Zn–Cl_O(0)", "binding_eV": {"HSE06": 0.81}}, {"fermi_level": "the conduction band's bottom", "reaction": "Ag_Zn(-1) + Cl_O(+1) → Ag_Zn–Cl_O(0)", "binding_eV": {"HSE06": 0.81}}], "between_neutral_defects_in_HSE06": {"binding_eV": {"HSE06": 2.21}, "with_their_carriers_in_the_crystal": ["Cl_O(+1)"]}, "further_apart_in_r2SCAN": {"charge": 0, "about": "Some pairings beyond nearest neighbours, on the nearest pair's kinds of site, each relaxed once at its spin, with no search. A negative energy means that it's bound more strongly.", "pairings": [{"sites_apart_Å": 3.23, "energy_above_the_nearest_pair_eV": {"r2SCAN": 0.34}}, {"sites_apart_Å": 3.79, "energy_above_the_nearest_pair_eV": {"r2SCAN": 0.43}}, {"sites_apart_Å": 3.79, "energy_above_the_nearest_pair_eV": {"r2SCAN": 0.47}}, {"sites_apart_Å": 4.57, "energy_above_the_nearest_pair_eV": {"r2SCAN": 0.44}}, {"sites_apart_Å": 4.57, "energy_above_the_nearest_pair_eV": {"r2SCAN": 0.45}}]}}, "stable_charges_in_HSE06": [1, 0], "charge_transition_levels": [{"transition": "(+1/0)", "above_valence_band_eV": {"HSE06": 0.74, "PBE0": 1.1, "r2SCAN": 0.12, "r2SCAN_in_the_large_cell": 0.09}, "below_conduction_band_in_HSE06_eV": 1.79}], "parts_alone": {"Ag_Zn": {"stable_charges_in_HSE06": [1, 0, -1], "charge_transition_levels": [{"transition": "(+1/0)", "above_valence_band_eV": {"HSE06": 0.28, "PBE0": 0.62, "r2SCAN": -0.09, "r2SCAN_in_the_large_cell": -0.07}, "below_conduction_band_in_HSE06_eV": 2.25}, {"transition": "(0/-1)", "above_valence_band_eV": {"HSE06": 1.14, "PBE0": 1.5, "r2SCAN": 0.49, "r2SCAN_in_the_large_cell": 0.5}, "below_conduction_band_in_HSE06_eV": 1.39}]}, "Cl_O": {"stable_charges_in_HSE06": [1], "charge_transition_levels": []}}, "states": [{"method": "HSE06", "charge": 2, "stable_for_fermi_levels_eV": null, "net_spin_μB": 2, "structure": "One Ag lies 0.49 Å from a 4-fold site of Zn, with 3 O at 2.04 to 2.05 Å and 1 Cl at 2.58 Å. One Cl lies on a 4-fold site of O, with 3 Zn at 2.35 to 2.38 Å and 1 Ag at 2.58 Å. Those two atoms are 2.58 Å apart. Its largest moments, in μB, are 0.54 on Ag, 0.39 on O, 0.39 on O and 0.36 on O.", "energy_eV": {"HSE06": -4785.987}, "of_which_Kumagai_Oba_correction_eV": 1.018}, {"method": "HSE06", "charge": 1, "stable_for_fermi_levels_eV": [0.0, 0.74], "net_spin_μB": 1, "structure": "One Ag lies 0.65 Å from a 4-fold site of Zn, with 3 O at 2.04 to 2.19 Å and 1 Cl at 2.61 Å. One Cl lies on a 4-fold site of O, with 3 Zn at 2.34 to 2.37 Å and 1 Ag at 2.61 Å. Those two atoms are 2.61 Å apart. Its largest moments, in μB, are 0.42 on Ag, 0.19 on O, 0.16 on O and 0.15 on O.", "energy_eV": {"HSE06": -4786.431}, "of_which_Kumagai_Oba_correction_eV": 0.337, "nearest_atoms": ["Ag 1.10 -0.65 0.28", "Cl -1.10 0.65 -0.28", "O 2.41 0.82 -0.27", "O 0.50 -2.52 -0.28", "O 0.60 -0.35 2.39", "Zn -2.98 -0.51 0.50", "Zn -1.06 2.85 0.51", "Zn -1.06 0.61 -2.65"], "next_state_found": {"method": "HSE06", "higher_by_eV": {"HSE06": 0.1}, "net_spin_μB": 1, "structure": "One Cl lies on a 4-fold site of O, with 3 Zn at 2.35 Å and 1 Ag at 2.57 Å. One Ag lies 0.64 Å from a 4-fold site of Zn, with 3 O at 2.04 to 2.24 Å and 1 Cl at 2.57 Å. Those two atoms are 2.57 Å apart. Its largest moments, in μB, are 0.43 on Ag, 0.16 on O, 0.16 on O and 0.14 on O."}}, {"method": "HSE06", "charge": 0, "stable_for_fermi_levels_eV": [0.74, 2.53], "net_spin_μB": 0, "structure": "One Cl lies on a 4-fold site of O, with 3 Zn at 2.33 to 2.37 Å and 1 Ag at 2.59 Å. One Ag lies 0.60 Å from a 4-fold site of Zn, with 3 O at 2.22 to 2.23 Å, 1 Cl at 2.59 Å and 2 Zn at 2.85 Å. Those two atoms are 2.59 Å apart.", "energy_eV": {"HSE06": -4785.687}, "of_which_Kumagai_Oba_correction_eV": 0, "nearest_atoms": ["Cl 1.04 -0.61 -0.47", "Ag -1.04 0.61 0.47", "O -0.57 2.53 -0.55", "O -2.45 -0.77 -0.55", "O -0.56 0.33 2.62", "Zn 1.03 -2.81 0.32", "Zn 2.93 0.51 0.33", "Zn 1.03 -0.60 -2.83"], "next_state_found": {"method": "HSE06", "higher_by_eV": {"HSE06": 0.14}, "net_spin_μB": 0, "structure": "One Cl lies on a 4-fold site of O, with 3 Zn at 2.34 Å and 1 Ag at 2.52 Å. One Ag lies 0.43 Å from a 4-fold site of Zn, with 4 O at 2.23 to 2.84 Å and 1 Cl at 2.52 Å. Those two atoms are 2.52 Å apart."}}], "search": {"charges_tried": [-2, -1, 0, 1, 2, 3, 4], "r2SCAN_relaxations_in_the_small_cell": 307, "r2SCAN_relaxations_in_the_main_cell": 23, "HSE06_relaxations": 16}, "host_crystal": {"lattice": "relaxed in r²SCAN", "primitive_cell_Å": ["3.2351 0.0000 0.0000", "-1.6176 2.8017 0.0000", "0.0000 0.0000 5.2112"], "atoms_Å": ["Zn 0.0000 1.8678 5.2096", "Zn 1.6176 0.9339 2.6040", "O 0.0000 1.8678 1.9767", "O 1.6176 0.9339 4.5823"], "static_permittivity_in_r2SCAN_xx_yy_zz": [8.8, 8.8, 9.7], "supercells": {"small": {"atoms": 72, "nearest_image_Å": 10}, "main": {"atoms": 140, "nearest_image_Å": 12.4, "matrix": [[2, 4, -1], [1, -3, -1], [-4, -3, -1]], "k_point": [0.23, -0.23, 0.25]}, "large": {"atoms": 280, "nearest_image_Å": 16}}}, "run_times": ["search of many r²SCAN relaxations, four at a time, in the small cell, 10 runs (72 atoms): 287 to 1,226 s each on 16 vCPUs (AMD EPYC, Intel Xeon).", "r²SCAN relaxation, in the main cell, 29 runs: 40 to 215 s each on 8 vCPUs (AMD EPYC, Intel Xeon).", "HSE06 band edges, in the primitive cell (4 atoms): 8 s on 32 vCPUs (AMD EPYC).", "r²SCAN band edges, in the primitive cell, 2 runs (4 atoms): 5 to 10 s each on 32 vCPUs (AMD EPYC).", "HSE06 relaxation, in the main cell, 17 runs: 5 to 17 s each on one H100.", "r²SCAN relaxation, in the large cell: 57 s on 32 vCPUs (AMD EPYC).", "r²SCAN relaxation, in the large cell, 2 runs: 6 to 10 s each on one H100.", "PBE0 relaxation, in the main cell, 3 runs: 5 to 9 s each on one H100.", "PBE0 band edges, in the primitive cell (4 atoms): 7 s on 32 vCPUs (AMD EPYC)."]}